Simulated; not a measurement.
{"formula": "BaCeO3", "space_group": "R-3c", "property": "relaxed structure and formation energy", "method": {"name": "r²SCAN", "program": "dft", "known_error": "On oxides and halides in our tests, it missed measured formation enthalpies by 0.07 eV per atom and volumes by 1% on average."}, "notes": ["A learned potential took the relaxation's first steps, and DFT finished it. No distortion of lower symmetry was looked for, except any that an order of spins or orbitals brings, so the crystal may be unstable against one.", "The hull is built from a list of measured and predicted phases of these elements, in the same method. Most of those were relaxed by a learned potential and then loosely by DFT, which in a few left the potential's cell as it was.", "The formation energy is relative to bcc Ba, fcc Ce and O₂ molecules.", "The gap in r²SCAN is typically 20 to 30% too narrow, by our tests."], "values": {"formation_energy_eV_per_atom": -3.425, "energy_above_hull_meV_per_atom": 0, "cohesive_energy_eV_per_atom": 6.33, "band_gap_eV": 2.52, "gap_is_direct": true, "least_direct_gap_eV": 2.52, "density_g_per_cm3": 6.3, "volume_Å3_per_atom": 17.17, "magnetic_order": "none", "dimensions_of_bonding": 3, "is_polar": false, "nearest_neighbours_Å": {"Ce–O": 2.25, "Ba–O": 2.69}, "neighbours": {"Ba": "9 O (3 at 2.69 and 6 at 3.13 Å) [3 more O at 3.58 Å]", "Ce": "6 O at 2.25 Å [CeO₆ octahedron]", "O": "2 Ce at 2.25 Å (157° apart) and 3 Ba (1 at 2.69 and 2 at 3.13 Å)"}, "shortest_distances_of_other_pairs_Å": {"Ba–Ce": 3.78}, "lowest_mixture_of_other_formulas": [{"formula": "Ba2CeO4", "space_group": "Pbam", "share_of_atoms": 0.7, "formation_energy_eV_per_atom": -3.248, "structure_is_by_analogy": true}, {"formula": "CeO2", "space_group": "Fm-3m", "share_of_atoms": 0.3, "formation_energy_eV_per_atom": -3.718, "structure_is_from": "the Materials Project"}], "energy_above_that_mixture_meV_per_atom": -36}, "measured": ["Measured on BaCeO3 (Pnma): band gap 4.1 eV (optical absorption).", "Measured on BaCeO3 (perovskite, Pnma): band gap 3.2 eV.", "Measured on BaCeO3 (tetragonal perovskite): density 6.363 g/cm³ (theoretical density).", "Measured on BaCeO3 (perovskite type, Pnma): density 6.355 g/cm³ (X-ray cell volume).", "Measured on BaCeO3 (Pnma): formation enthalpy -1686.5 kJ/mol (298.15 K, calorimetry).", "Measured on BaCeO3 (perovskite, Pnma): formation enthalpy -1688.6 kJ/mol (powder, 298 K, solution calorimetry).", "Measured on BaCeO3 (Pnma): formation enthalpy -1690 kJ/mol, or -3.503 eV/atom (298.15 K, solution calorimetry in HCl + KI).", "Measured on BaCeO3 (Pnma): optical gap 3.1 eV (powder, onset of absorption edge, air-annealed, optical transmission).", "Measured: volume 17.32 Å³/atom (diffraction)."], "structure": {"cell": {"a": 6.273, "c": 15.116}, "sites": [["Ba", "6a", 0, 0, 0.25], ["Ce", "6b", 0, 0, 0], ["O", "18e", 0.4289, 0, 0.25]], "relaxed_in": "r²SCAN", "before_relaxation": {"source": "a calculated one from the Materials Project", "space_group": "R-3c", "cell": {"a": 6.287, "c": 15.114}, "sites": [["Ba", "6a", 0, 0, 0.25], ["Ce", "6b", 0, 0, 0], ["O", "18e", 0.4326, 0, 0.25]]}}, "notes_on_the_results": {"notes": ["Through its 9 O, Ba shares faces with 2 Ce, edges with 6 Ba and 6 Ce, and corners with 6 Ba. Through its 6 O, Ce shares faces with 2 Ba, edges with 6 Ba, and corners with 6 Ce (Ce–O–Ce 157°).", "Another structure of this formula, a measured one (COD 2106625) in space group Pnma, lies 3 meV per atom below the crystal, which counts as a tie, and has nearly the same volume.", "The relaxed crystal is itself among the listed phases, one from the Materials Project, and the Materials Project or the COD lists a sample in its space group.", "No moments survive from a start with parallel spins.", "The band gap is direct, at Γ."]}, "run_times": {"relaxation_and_ground_state": ["r²SCAN single point, 2 runs (10 atoms): 22 s (6×6×6 k-mesh) and 28 s (4×4×4 k-mesh, spin-polarised) on 4 vCPUs (Intel Xeon).", "r²SCAN relaxation (10 atoms, 4×4×4 k-mesh, 4 steps): 21 s on 4 vCPUs (Intel Xeon 6975P-C).", "r²SCAN single point with band energies, 2 runs (10 atoms, 4×4×4 k-mesh): 10 s (bands at 19 k-points) and 12 s (bands at 60 k-points) on 4 vCPUs (Intel Xeon Platinum 8488C).", "Together these used 6.2 vCPU-minutes."]}}